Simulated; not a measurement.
{"formula": "SrLa2O4", "space_group": "Fd-3m", "property": "point defect", "of": {"defect": "Y on Sr's site"}, "method": {"name": "HSE06 supercell at one k-point, with the atoms held where r²SCAN left them after a search in PBEsol, and corrected for its size", "program": "VASP 6.6.1, with our DFT code for the band gap and the permittivities, and pydefect 0.10.1 for the correction"}, "notes": ["Charges from +1 to −1 were calculated, in a supercell of 56 atoms whose images lie 10.3 Å apart. There, at one mean-value k-point, away from Γ, VASP relaxed ten defect structures with PBEsol, and then, with r²SCAN, the best at each charge that the defect held. A relaxation stops, often at its first step in the second functional, once it is predicted to gain under 4 meV more in the first or 8 meV in the second, and that gain is counted. One that runs out of steps may have up to 50 meV left. The size correction (after Kumagai and Oba) uses a static permittivity of 16.8.", "Only the nearest neighbours are listed, so longer bonds may be left out.", "The remaining notes are on the crystal's structure and ground state.", "The gap in r²SCAN is typically 20 to 30% too narrow, by our tests."], "caution": "Some of these results are doubtful; see the notes after them.", "values": {"host_band_gap_eV": 5.14, "stable_charges": [1, 0], "further_charges_may_be_stable": true, "transition_levels": [{"charges": "+1/0", "above_valence_band_eV": null, "below_conduction_band_eV": null}]}, "structure": {"origin_choice": 2, "cell": {"a": 10.321}, "sites": [["Sr", "8a", 0.125, 0.125, 0.125], ["La", "16d", 0.5, 0.5, 0.5], ["O", "32e", 0.264, 0.264, 0.264]], "relaxed_in": "r²SCAN", "starting_structure": "a calculated one from the Materials Project"}, "ground_state": {"method": "r²SCAN", "program": "our DFT code", "energy_above_hull_meV_per_atom": 72, "magnetic_order": "none"}, "notes_on_the_results": {"notes": ["VASP then ran HSE06 on three of the defect's structures and on the perfect cell, with the atoms held. Those are the states that were stable in r²SCAN or might become so, and the hybrid hasn't tested any other charge. The valence-band top is the perfect cell's highest level, moved by r²SCAN's step from its k-point to the true top, and the gap of 5.1 eV is HSE06's by our DFT code.", "As the Fermi level rises through the gap, the defect's charge goes from +1 to 0. (+1/0) isn't settled: at a charge of 0, the search for a trapped electron found only one that has at most a quarter of its orbital on any one atom, and whose depth this method can't give. Such a carrier can still be a small polaron that one atom shares with its neighbours. By r²SCAN or r²SCAN+rVV10, with the self-interaction taken out, most that we examined had over two thirds of their orbital on seven atoms. It isn't known whether the defect can turn negative.", "Counting from the valence-band top, the study from r²SCAN's energies, in the same gap, has (+1/0) not settled.", "At a charge of +1, it has 4 O at 2.23 Å, where Sr had 4 O at 2.48 Å.", "Much of the conduction-band bottom lies on La, whose 4f levels r²SCAN misplaces, so the defect's levels are less sure than usual.", "These further numbers aren't settled. By HSE06's own states, at +1, 0 and −1, (+1/0) lies 0.17 eV inside the conduction band. The energy of an electron in a wide orbital depends on the cell. At its one k-point, the perfect crystal's lowest empty level lies 0.48 eV above the conduction-band bottom, and the electron gains up to 0.12 eV by exchange with itself.", "HSE06 often makes so wide a gap too narrow, by a few tenths of an eV or, in the widest, by over 2 eV, so levels may lie further from one edge or both than is given, and one just inside the true gap may be missed.", "The remaining notes are on the crystal's structure and ground state.", "Another structure of this formula, one from the Materials Project in space group Pnma, lies 30 meV per atom below the crystal."], "on_the_method": {"known_error": "Twenty donors' levels were 0.13 eV from measured ones on average, but the eight deeper than 0.1 eV were 0.3 off and the worst 1.2."}}, "run_times": {"this_property": ["Our DFT code, r²SCAN single point (14 atoms, 4×4×4 k-mesh): 8 s on 4 vCPUs (AMD EPYC).", "Our DFT code, HSE06 single point with band energies (14 atoms, 3×3×3 k-mesh, bands at 2 k-points): 36 s on 16 vCPUs (AMD EPYC).", "Our DFT code, r²SCAN single point with band energies (14 atoms, 4×4×4 k-mesh, bands at 4 k-points): 10 s on 4 vCPUs (AMD EPYC).", "Our DFT code, r²SCAN DFPT Γ-point phonons, permittivity and Born charges with their ground state (14 atoms, 4×4×4 k-mesh, further k-points of its own for the field's response): 31 s on 16 vCPUs (AMD EPYC).", "pydefect, finite-size charge corrections, 15 runs: 2 to 5 s each on 4 vCPUs (AMD EPYC), summing to 46 s.", "Its runs, timed or not, include those on the perfect crystal, and the semilocal search for the defect's structures."]}}